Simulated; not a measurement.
{"formula": "LaPdAu2", "space_group": "Cmcm", "property": "electric field gradients and quadrupole couplings", "method": {"name": "r²SCAN", "program": "our DFT code", "known_error": "These runs use's own PAW data, which differ from the ground state's."}, "notes": ["The gradients are for atoms at rest. Vzz is the tensor's principal value of largest size. A coupling is the size of eQVzz/h, for the isotope's tabulated quadrupole moment Q (Stone, IAEA, INDC(NDS)-0833, 2021).", "Spin–orbit coupling is left out, which can move the gradients at and beside Au. In our tests it moved some heavy elements' by next to nothing, and Bi's in Bi₂Se₃ by over half."], "caution": "Some of these results are doubtful; see the notes after them.", "structure": {"cell": {"a": 4.397, "b": 10.192, "c": 7.616}, "sites": [["La", "4c", 0, 0.0758, 0.25], ["Pd", "4c", 0, 0.784, 0.25], ["Au", "8f", 0, 0.3682, 0.0559]], "relaxed_in": "r²SCAN", "starting_structure": "a calculated one from the Alexandria database"}, "values": {"sites": {"La": {"Vzz_1e21_V_per_m2": 5.43, "asymmetry": 0.14, "isotope": "139La", "quadrupole_coupling_size_MHz": 27.0, "highest_NQR_line_MHz": 5.78}, "Pd": {"Vzz_1e21_V_per_m2": 11.0, "asymmetry": 0.41, "isotope": "105Pd", "quadrupole_coupling_size_MHz": 176, "highest_NQR_line_MHz": 51.1}, "Au": {"Vzz_1e21_V_per_m2": -5.49, "asymmetry": 0.95, "Vzz_axis": "towards a neighbouring Au", "isotope": "197Au", "quadrupole_coupling_size_MHz": 72.6, "highest_NQR_line_MHz": 41.5}}}, "ground_state": {"method": "r²SCAN", "program": "our DFT code", "energy_above_hull_meV_per_atom": 0, "magnetic_order": "none"}, "notes_on_the_results": {"notes": ["By Löwdin's projections in our DFT code, Au's d orbitals hold 9.67 electrons, and dxy + dx²−y² − (dxz + dyz)/2 − dz² is −0.01, with z along the axis of Vzz. These counts move charge from anions to cations, so they compare only between sites with like neighbours, and to about 0.03 electron. A positive imbalance makes Vzz more positive, but uneven p orbitals, which aren't counted, often outweigh it.", "The gradient at Pd is what is left of large parts that cancel. In our repeats of gradients over 0.3 × 10²¹ V/m² that passed our other checks, our DFT code's and VASP's sizes differed by over a quarter at 3 of 36 sites of Pd.", "The gradient at Au is less sure than the known error says. Those of linear gold(I) were 11 to 38% too small, and those of square-planar gold(III) up to 1.9 mm/s off, most of all where the measured one is near zero.", "At La and Pd, a coarser mesh of k-points may change the gradient by up to a quarter, or by 0.04 × 10²¹ V/m² where it is small.", "Where the asymmetry is near 1, Vzz's sign and axis say little."]}, "run_times": {"this_property": ["Our DFT code, r²SCAN single point with electric field gradients (8 atoms, 2,240 k-points): 85 s on 4 vCPUs (Intel Xeon).", "Our DFT code, r²SCAN single point with electric field gradients on a coarser k-mesh as a check (8 atoms, 1,344 k-points): 1.8 min on 4 vCPUs (Intel Xeon).", "Our DFT code, r²SCAN single point (8 atoms, 540 k-points): 36 s on 4 vCPUs (AMD EPYC).", "Together these used 15 vCPU-minutes."]}}